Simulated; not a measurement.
{"formula": "Sc3MoC4", "space_group": "Immm", "property": "magnetic ordering temperature, exchange couplings and magnons", "method": {"name": "r²SCAN linear response, with a classical Monte Carlo", "program": "The DFT code and UppASD 6.0.2"}, "notes": ["The spins are turned slightly, with all the electrons free to relax, and the energy is mapped on E = −Σ J e·e over pairs of unit vectors, so a positive J favours parallel spins.", "The Curie–Weiss temperature is much rougher than an ordering temperature, and can have the wrong sign where couplings compete.", "A coupling's neighbours are the number of such pairs that an atom of its first site has, on average.", "The remaining notes are on the crystal's structure and ground state.", "r²SCAN can give a metal moments that are too large, or that the real one lacks, and can choose the wrong order."], "caution": "Some of these results are doubtful; see the notes after them.", "values": {"neel_temperature_K": 63, "mean_field_temperature_K": 96, "curie_weiss_temperature_K": -22, "model_keeps_the_order": true, "magnon_bandwidth_meV": 98, "mean_spins_with_what_they_induce_μB": {"Mo": 0.7}, "chief_couplings": [{"pair": "Mo–Mo", "distance_Å": 3.4, "neighbours": 2, "spins": "parallel", "J_meV": 3.65}, {"pair": "Mo–Mo", "distance_Å": 4.55, "neighbours": 2, "spins": "opposed", "J_meV": -6.06}, {"pair": "Mo–Mo", "distance_Å": 5.68, "neighbours": 4, "spins": "opposed", "J_meV": -1.11}, {"pair": "Mo–Mo", "distance_Å": 6.8, "neighbours": 8, "spins": "half opposed", "J_meV": 0.18}, {"pair": "Mo–Mo", "distance_Å": 6.8, "neighbours": 2, "spins": "parallel", "J_meV": -0.02}, {"pair": "Mo–Mo", "distance_Å": 8.33, "neighbours": 4, "spins": "parallel", "J_meV": 0.1}, {"pair": "Mo–Mo", "distance_Å": 8.33, "neighbours": 4, "spins": "opposed", "J_meV": 0.06}, {"pair": "Mo–Mo", "distance_Å": 9.71, "neighbours": 4, "spins": "parallel", "J_meV": -0.22}, {"pair": "Mo–Mo", "distance_Å": 13.64, "neighbours": 2, "spins": "opposed", "J_meV": 0.6}]}, "structure": {"cell": {"a": 3.397, "b": 4.547, "c": 12.366}, "sites": [["Sc", "2a", 0, 0, 0], ["Sc", "4j", 0.5, 0, 0.3083], ["Mo", "2c", 0.5, 0.5, 0], ["C", "8l", 0, 0.3407, 0.3724]], "relaxed_in": "r²SCAN", "starting_structure": "a calculated one from the Alexandria database"}, "ground_state": {"method": "r²SCAN", "program": "dft", "energy_above_hull_meV_per_atom": 80, "magnetic_order": "antiferromagnetic"}, "notes_on_the_results": {"notes": ["In this calculation it is a metal.", "All of one atom's couplings add up to: Mo +25.1 meV. In such a sum each counts as positive where it favours this order. The model fades them out between 12 and 24 Å, and each sum is of the faded ones, though the chief couplings are given whole. In the model, parallel spins lie 15 meV per spin above this order, with the structure held.", "In the model this order is stable against every small turn, so no spiral, canting or other order lies lower.", "Moments this small change their size as they turn, which the model leaves out, so the temperatures may be wrong by a factor of two or more.", "The magnons are from linear spin-wave theory without anisotropy, and long waves travel at 34 km/s in the fastest direction and 22 in the slowest. But the long waves depend too much on distant couplings for that to be given as a value. The higher magnons would be broadened by the electrons' spin flips. The model holds these small moments at a fixed size, so its magnons may be far off.", "The response is on a k-mesh of 480 points, with a smearing of 0.1 eV.", "A metal's distant couplings converge slowly. In our test on 142 metals of up to 16 atoms, by the force theorem, a k-mesh 1.5 times as fine, with the couplings faded out by 36 Å, changed the mean-field temperature by a median 1%. It changed those stiffnesses and magnon speeds that we would give as values by a median 3%, and one in ten by over 14%, and it reversed the order's stability against small turns in 9 of the metals."]}, "run_times": {"this_property": ["r²SCAN single point (16 atoms, 96 k-points, spin-polarised, light settings): 9 s on 16 vCPUs (AMD EPYC).", "r²SCAN single point with exchange couplings (16 atoms, 480 k-points, spin-polarised): 18 min on 8 vCPUs (Intel Xeon).", "UppASD, classical Heisenberg Monte Carlo temperature scan with the model's ground state and spin waves (2 spins and 598 couplings per cell, supercells of some thousands of spins): 4.8 min on 2 vCPUs (AMD EPYC).", "Together these used 2.6 vCPU-hours."]}}